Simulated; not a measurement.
{"formula": "Sr3AlGe2", "space_group": "Pnma", "property": "Bader charges", "method": {"name": "r²SCAN, with Bader's analysis of the density", "program": "our DFT code", "known_error": "In our tests on over 100 crystals, our DFT code's and VASP's mean charges of an element differed by 0.01 e in the median, and by about 0.3 e at most, in perchlorates, where our DFT code's match a calculation with all the electrons."}, "notes": ["Sites are numbered by element in the order of the structure's list, and are given only where an element's atoms differ by 0.05 e or more.", "A Bader charge is not an oxidation state: in a salt it's usually smaller, and in an alloy it also counts how the atoms share the space.", "Our own script averages the atoms' charges, and gives any maximum of the density on a bond between two like atoms of a non-metal or metalloid to those atoms.", "Electrons between the atoms, as in an electride, count as an atom's unless the density has a maximum there."], "caution": "The crystal's structure or ground state is in some doubt; see the notes after the results.", "structure": {"cell": {"a": 12.497, "b": 4.444, "c": 13.143}, "sites": [["Sr", "4c", 0.0734, 0.25, 0.1136], ["Sr", "4c", 0.1874, 0.25, 0.8035], ["Sr", "4c", 0.3746, 0.25, 0.0559], ["Al", "4c", 0.1401, 0.25, 0.3594], ["Ge", "4c", 0.303, 0.25, 0.4794], ["Ge", "4c", 0.4614, 0.25, 0.8193]], "relaxed_in": "r²SCAN", "starting_structure": "a calculated one from the Alexandria database"}, "values": {"mean_charges_e": {"Sr": 1.3, "Al": 0.57, "Ge": -2.23}, "charges_of_unlike_sites_e": {"Sr1": 1.32, "Sr2": 1.27, "Sr3": 1.3, "Ge1": -2.27, "Ge2": -2.2}, "mean_basin_volumes_Å3": {"Sr": 22.8, "Al": 21.9, "Ge": 46.1}}, "ground_state": {"method": "r²SCAN", "program": "our DFT code", "energy_above_hull_meV_per_atom": 47, "magnetic_order": "ferromagnetic", "kind_of_order_is_decided_in_this_method": false}, "notes_on_the_results": {"notes": ["The remaining notes are on the crystal's structure and ground state.", "The magnetic order is undecided, since a rougher run with opposed spins, which are slight within the atomic spheres, ended near or below parallel spins and wasn't followed up. DFT often gives a metal weak moments that the real one lacks, so this one's may not be real."]}, "run_times": {"this_property": ["Our DFT code, r²SCAN single point with Bader charges (24 atoms, 126 k-points, spin-polarised): 2.0 min on 16 vCPUs (AMD EPYC)."]}}